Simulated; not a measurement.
{"formula": "SrPb2OsO6", "space_group": "P2_1/c", "property": "Bader charges", "method": {"name": "r²SCAN, with Bader's analysis of the density", "program": "our DFT code", "known_error": "In our tests on over 100 crystals, our DFT code's and VASP's mean charges of an element differed by 0.01 e in the median, and by about 0.3 e at most, in perchlorates, where our DFT code's match a calculation with all the electrons."}, "notes": ["A Bader charge is not an oxidation state: in a salt it's usually smaller, and in an alloy it also counts how the atoms share the space.", "Our own script averages the atoms' charges, and gives any maximum of the density on a bond between two like atoms of a non-metal or metalloid to those atoms.", "Electrons between the atoms, as in an electride, count as an atom's unless the density has a maximum there.", "The values leave out spin–orbit coupling.", "The remaining notes are on the crystal's structure and ground state.", "Without a U, r²SCAN can turn an insulating oxide or halide with moments into a metal.", "The magnetic orders were compared without spin–orbit coupling, which is strong on Os, and can change which is lowest.", "r²SCAN can give a metal moments that are too large, or that the real one lacks, and can choose the wrong order."], "values": {"mean_charges_e": {"Sr": 1.63, "Pb": 1.4, "Os": 2.51, "O": -1.16}, "mean_basin_volumes_Å3": {"Sr": 16.5, "Pb": 21.5, "Os": 10.1, "O": 13.5}}, "structure": {"cell": {"a": 5.606, "b": 6.364, "c": 10.115, "beta": 123.24}, "sites": [["Sr", "2a", 0, 0, 0], ["Pb", "4e", 0.2188, 0.0514, 0.7234], ["Os", "2d", 0.5, 0, 0.5], ["O", "4e", 0.1861, 0.1583, 0.4831], ["O", "4e", 0.2574, 0.7394, 0.9313], ["O", "4e", 0.3699, 0.0659, 0.2833]], "relaxed_in": "r²SCAN", "starting_structure": "a calculated one from the Alexandria database"}, "ground_state": {"method": "r²SCAN", "program": "our DFT code", "energy_above_hull_meV_per_atom": 29, "magnetic_order": "ferromagnetic"}, "run_times": {"this_property": ["Our DFT code, r²SCAN single point with Bader charges (20 atoms, 384 k-points, spin-polarised): 2.4 min on 16 vCPUs (Intel Xeon)."]}}